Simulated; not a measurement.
{"formula": "Bi2(SO4)(TeO3)2", "space_group": "C2/c", "property": "point defect", "of": {"defect": "F on O's site", "site": ["O", "8f", 0.1957, 0.2665, 0.6218]}, "method": {"name": "r²SCAN supercell at one k-point, searched from several starting structures in PBEsol, corrected for its size, and set against HSE06's band edges", "program": "VASP 6.6.1, with our DFT code for the band edges and the permittivity, and pydefect 0.10.1 for the correction", "known_error": "Twenty donors' levels were 0.15 eV from measured ones on average, but the seven deeper than 0.1 eV were 0.4 off and the worst 1.4; formation energies were 0.5 eV off for Schottky and Frenkel pairs, nearly all in halides, and a like calculation of neutral oxygen vacancies was 0.8 eV off."}, "notes": ["Only the nearest neighbours are listed, so longer bonds may be left out. In such a compound of Bi, HSE06's gap may be too wide as well as too narrow, and the levels' depths err with it. The edges' error also passes into the formation energies of charged states, and of those with a shallow or localised carrier.", "The remaining notes are on the crystal's structure and ground state.", "With spin–orbit coupling a gap in r²SCAN is usually too narrow, so it needn't be nearer the real one than the gap without."], "caution": "Some of these results are doubtful; see the notes after them.", "structure": {"cell": {"a": 15.829, "b": 7.563, "c": 8.117, "beta": 112.79}, "sites": [["Bi", "8f", 0.1814, 0.1479, 0.1436], ["Te", "8f", 0.1139, 0.4263, 0.4647], ["S", "4e", 0, 0.8979, 0.25], ["O", "8f", 0.0128, 0.214, 0.9083], ["O", "8f", 0.0833, 0.0093, 0.2988], ["O", "8f", 0.1244, 0.3703, 0.2461], ["O", "8f", 0.1957, 0.2665, 0.6218], ["O", "8f", 0.2013, 0.3879, 0.0056]], "relaxed_in": "r²SCAN", "starting_structure": "a calculated one from the Materials Cloud three-dimensional crystals database, as copied in the data set Massive Atomic Diversity"}, "values": {"host_band_gap_eV": 4.94, "stable_charges": [1, -1], "further_charges_may_be_stable": true, "transition_levels": [{"charges": "+1/-1", "above_valence_band_eV": 3.05, "below_conduction_band_eV": 1.89}], "formation_energy_with_fermi_level_at_valence_band_top_eV": {"+1": -1.92, "0": 1.24, "-1": 4.17}, "formation_energy_with_fermi_level_in_mid_gap_eV": 0.55, "growth_for_these_energies": {"favours_the_defect": "most", "chemical_potentials_from_elements_at_0_K_eV": {"F": -2.97, "O": -1.61}, "in_equilibrium_with": ["elemental Te", "solid BiF₃ from the Materials Project", "solid Bi₂(SO₄)₃ from the Materials Project", "solid Te₂SO₇ from the Materials Project"]}, "capture_of_a_carrier": {"charge_before": -1, "captures": "hole", "zero_phonon_line_eV": 2.94, "relaxation_energy_eV": 1.26, "mean_phonon_energy_meV": 44, "huang_rhys_factor": null, "classical_barrier_to_nonradiative_capture_eV": 0.56, "emission_peak_if_radiative_eV": 1.68, "emission_width_at_300_K_eV": 0.66}}, "ground_state": {"method": "r²SCAN", "program": "our DFT code", "energy_above_hull_meV_per_atom": 0, "magnetic_order": "none"}, "notes_on_the_results": {"notes": ["Charges from +3 to −3 were calculated, in a supercell of 90 atoms whose images lie 9.6 Å apart. There, at one mean-value k-point, away from Γ, VASP relaxed 29 defect structures with PBEsol, and then, with r²SCAN, the best at each charge that the defect held. A relaxation stops, often at its first step in the second functional, once it is predicted to gain under 4 meV more in the first or 8 meV in the second, and that gain is counted. One that runs out of steps may have up to 50 meV left. The size correction (after Kumagai and Oba) uses a static permittivity of 14 to 21 by axis. Of three sites it is on the one that is lowest at a charge of +1, by 0.18 and 0.76 eV in PBEsol. Its other charges were started only there, and on another site its levels may differ. Of the five sites that O has, only three were calculated.", "Aligned by the mean electrostatic potential, HSE06's valence-band top lies 0.62 eV below r²SCAN's, and its conduction-band bottom 0.29 eV above r²SCAN's, whose gap is 4.03 eV with the supercell's settings. These values leave out spin–orbit coupling, which narrows the ground state's gap by 0.38 eV. Unless it is said below, a deep level stays put while those edges move, so its depth changes by that edge's shift.", "The level (+1/−1) takes more than one electron at once (negative U), and there the charge 0 lies 0.11 eV higher.", "At a charge of +1, it has 1 Te at 1.97 Å, where O had 1 Te at 1.87 Å and 1 Bi at 2.23 Å (of which 1 Bi is now 2.54 Å away). At a charge of −1, it has 2 Bi at 2.21 to 2.31 Å and 1 O at 2.65 Å, where O had 1 Te at 1.87 Å and 1 Bi at 2.23 Å (of which 1 Te is now 2.88 Å away), and lies 1.1 Å off the site. At a charge of −3, it has 1 Bi at 2.28 Å, 1 Te at 2.38 Å and 2 O at 2.61 to 2.66 Å, where O had 1 Te at 1.87 Å and 1 Bi at 2.23 Å (of which 1 Bi is now 3.01 Å away), and lies 1.6 Å off the site, and one Te atom has moved 0.9 Å towards the defect's site.", "At a charge of −1 the defect can capture a hole from the valence-band top, which frees 2.94 eV. The atoms then move, by 12.3 amu^½ Å in mass-weighted distance, and give 1.26 eV to phonons, so the emission peaks at 1.68 eV. Of that relaxation, 0.29 eV is the correction for the cell's size, mostly for the ions' polarisation beyond it. The motion and its forces are only those within the cell. By the forces that set off that motion, the phonons' mean energy is 44 meV, and so the Huang–Rhys factor is 29. That makes the band 0.55 eV wide at half its height in the cold, and 0.66 eV at 300 K. The two states' parabolas cross 0.56 eV up, which is the classical barrier to capture without light. Any error in HSE06's gap passes into these energies. This capture is at the level (0/−1), 2.94 eV above the valence-band top and 2.00 eV below the conduction-band bottom. That isn't among the levels above, since the state at a charge of 0 misses being stable by 0.11 eV where it comes nearest. In that state, with one unpaired electron and 62% of the atoms' spin on one Te, it has 1 Bi at 2.19 Å and 1 Te at 2.57 Å, where O had 1 Te at 1.87 Å and 1 Bi at 2.23 Å, and lies 0.5 Å off the site. Stiff modes rule the phonons' mean energy, and far softer ones the atoms' motion, so that Huang–Rhys factor can't be trusted. The hole is taken from its band's edge, though by this method it first traps itself in this crystal, by 0.50 eV, which would lower the zero-phonon line by as much. In our tests in GaN, this method's emission peaks were 0.15 to 0.9 eV too low.", "At a charge of −3, but for the move of the conduction-band bottom to HSE06's, electrons are bound hardly more deeply than in the perfect crystal, if at all, and may lie on the host. So that charge isn't counted. Whether a charge more negative than −1 is stable isn't known, since that turns on an energy that this method can't give.", "These numbers aren't settled, and are only for information. With the Fermi level at the valence-band top, the formation energy came out at 8.20 eV at a charge of −2 and 11.56 eV at −3. Counted from the valence-band top, the runs put the level (−1/−3) at 3.69 eV.", "With the Fermi level at the valence-band top, the formation energy is −0.61 eV at a charge of +3. By these runs that charge is never stable, and in a larger cell the defect may not keep it.", "F₂ and O₂ are taken as no richer than at 1000 K and 1 bar, and all else is at 0 K. With the Fermi level less than 1.92 eV above the valence-band top, or less than 0.77 eV below the conduction-band bottom, its energy is below zero, so it would form until it had pushed the Fermi level back.", "The remaining notes are on the crystal's structure and ground state.", "Without spin–orbit coupling, a wide gap in r²SCAN of an oxide of Bi is typically within about 10% of the measured edge of absorption."]}, "run_times": {"this_property": ["Our DFT code, r²SCAN single point (30 atoms, 3×3×3 k-mesh): 16 s on 4 vCPUs (AMD EPYC).", "Our DFT code, HSE06 single point with band energies (30 atoms, 16 k-points, bands at 2 k-points): 2.5 min on 16 vCPUs (AMD EPYC).", "Our DFT code, r²SCAN single point with band energies (30 atoms, 48 k-points, bands at 4 k-points): 12 s on 16 vCPUs (AMD EPYC).", "Our DFT code, r²SCAN DFPT Γ-point phonons, permittivity and Born charges with their ground state (30 atoms, 3×3×3 k-mesh, further k-points of its own for the field's response): 1.8 min on 16 vCPUs (AMD EPYC).", "Our DFT code, r²SCAN DFPT Γ-point phonons with their ground state (30 atoms, 100 k-points): 4.0 min on 16 vCPUs (AMD EPYC).", "pydefect, finite-size charge corrections, 32 runs: 2 to 3 s each on 4 vCPUs, summing to 72 s.", "Its runs, timed or not, include those on the perfect crystal, and any on an element, but not those behind its hull of competing phases."]}}